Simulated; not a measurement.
{"formula": "YZrCu4Si4", "space_group": "P4/mmm", "property": "relaxed structure and formation energy", "method": {"name": "r²SCAN", "program": "dft", "known_error": "On alloys and other crystals with few anions or none in our tests, it missed measured formation enthalpies by 0.05 eV per atom and volumes by 1.5% on average. Its competing phases and elements may have used any of our builds. Put on one zero, their energies agreed within 0.13 meV per atom in nine of ten, but about one magnetic run in fifty ended in another state."}, "notes": ["A learned potential took the relaxation's first steps, and DFT finished it. No distortion of lower symmetry was looked for, except any that an order of spins or orbitals brings, so the crystal may be unstable against one.", "The hull is built from a list of measured and predicted phases of these elements, in the same method. Most of those were relaxed by a learned potential and then loosely by DFT, which in a few left the potential's cell as it was.", "In our tests the cohesive energies of 22 transition metals missed by 0.4 eV per atom on average, and a compound carries its elements' errors in proportion.", "The states at the Fermi level are averaged over about 0.1 eV.", "A label such as Si1 counts that element's sites, in the structure's order.", "The formation energy is relative to hcp Y (ferromagnetic in r²SCAN, unlike the real metal; the moments lower that metal by about 40 meV per Y atom), ω-Zr (lower in r²SCAN than its usual form), fcc Cu and diamond Si.", "Our list of phases has no other structure of this formula, so none was compared."], "structure": {"cell": {"a": 3.866, "c": 9.962}, "sites": [["Y", "1a", 0, 0, 0], ["Zr", "1d", 0.5, 0.5, 0.5], ["Cu", "4i", 0, 0.5, 0.2536], ["Si", "2g", 0, 0, 0.3851], ["Si", "2h", 0.5, 0.5, 0.1179]], "relaxed_in": "r²SCAN", "before_relaxation": {"source": "a calculated one, made by putting other elements into a structure from the Materials Project or the Crystallography Open Database and relaxing it with the learned potential PET-OMat", "space_group": "P4/mmm", "cell": {"a": 3.869, "c": 10.085}, "sites": [["Y", "1a", 0, 0, 0], ["Zr", "1d", 0.5, 0.5, 0.5], ["Cu", "4i", 0, 0.5, 0.2537], ["Si", "2g", 0, 0, 0.3866], ["Si", "2h", 0.5, 0.5, 0.1172]]}}, "values": {"formation_energy_eV_per_atom": -0.554, "energy_above_hull_meV_per_atom": 12, "cohesive_energy_eV_per_atom": 4.96, "band_gap_eV": 0.0, "states_at_fermi_level_per_eV_per_atom": 0.22, "unenhanced_sommerfeld_coefficient_mJ_per_K2_per_mol_of_atoms": 0.53, "density_g_per_cm3": 6.1, "volume_Å3_per_atom": 14.89, "magnetic_order": "none", "dimensions_of_bonding": 3, "is_polar": false, "nearest_neighbours_Å": {"Si–Si": 2.29, "Cu–Si": 2.33, "Zr–Si": 2.96, "Y–Si": 2.98}, "neighbours": {"Y": "8 Si at 2.98 Å and 8 Cu at 3.18 Å", "Zr": "8 Si at 2.96 Å and 8 Cu at 3.12 Å", "Cu": "4 Si (2 at 2.33 and 2 at 2.36 Å), 4 Cu at 2.73 Å, 2 Zr at 3.12 Å and 2 Y at 3.18 Å", "Si1": "1 Si at 2.29 Å, 4 Cu at 2.33 Å and 4 Zr at 2.96 Å", "Si2": "1 Si at 2.35 Å, 4 Cu at 2.36 Å and 4 Y at 2.98 Å"}, "shortest_distances_of_other_pairs_Å": {"Y–Y": 3.87, "Zr–Zr": 3.87}, "lowest_mixture_of_other_formulas": [{"formula": "YCu2Si2", "space_group": "I4/mmm", "share_of_atoms": 0.5, "formation_energy_eV_per_atom": -0.632, "structure_is_from": "the Materials Project"}, {"formula": "ZrCu2Si2", "space_group": "I4/mmm", "share_of_atoms": 0.5, "formation_energy_eV_per_atom": -0.5, "structure_is_from": "Alexandria"}], "energy_above_that_mixture_meV_per_atom": 12}, "notes_on_the_results": {"notes": ["No lower state came from starting with parallel or opposed spins."]}, "run_times": {"relaxation_and_ground_state": ["r²SCAN single point, 6 runs (10 atoms): from 8 s (256 k-points, light settings) to 16 s (256 k-points, spin-polarised, light settings) on 4 vCPUs (AMD EPYC), summing to 78 s.", "r²SCAN single point, 3 runs (20 atoms, 128 k-points, spin-polarised, light settings): 9 to 13 s each on 16 vCPUs (AMD EPYC), summing to 33 s.", "r²SCAN relaxation (10 atoms, 256 k-points, 5 steps): 15 s on 4 vCPUs (AMD EPYC).", "r²SCAN single point with band energies (10 atoms, 294 k-points, bands at 156 k-points): 9 s on 16 vCPUs (AMD EPYC).", "Together these used 17 vCPU-minutes."]}}